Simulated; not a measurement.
{"formula": "Ca3Mn2O7", "space_group": "I4/mmm", "property": "magnetocrystalline anisotropy and orbital moments", "method": {"name": "r²SCAN with spin–orbit coupling, in the projected form, by second variation", "program": "dft", "known_error": "On insulators with first-row d³ or high-spin d⁵ ions in our tests, it missed the measured anisotropy by up to 0.35 meV per magnetic atom. On eight of those in the DFT code, second variation missed by up to 0.13 meV, which was half of that crystal's measured value, and gave the wrong sign for one with a tiny anisotropy. r²SCAN has no unique form for spins that can tilt. On 60 random magnets with small cells, in the DFT code but with older PAW data and coarser k-meshes, the spin–orbit part in its multicollinear form, which we trust less, differed from the projected form's by a median of 21%, and had the other sign for 6. In the projected form, second variation came within 10% of self-consistent runs for 56 of the 58 of those that had both."}, "notes": ["Spin–orbit coupling is added to the collinear state by second variation. In r²SCAN the spin moments within atomic spheres are Mn ±2.37 μB. This calculation leaves out the U, so its moments and gap differ from the ground state's. Without spin–orbit coupling, and on a rough k-mesh, the gap is about 1.3 eV.", "The anisotropy is for 0 K, and includes the dipolar energy. We haven't tested the orbital moments against measurements.", "An element's sites are numbered as they come in the structure.", "The remaining notes are on the crystal's structure and ground state.", "A real form can lie above another if it is made at high pressure or temperature. DFT can also misrank two forms, as r²SCAN puts rutile above anatase, and hcp Co above bcc.", "In our tests on oxides, the gap in r²SCAN with a U missed measured ones by 0.5 eV on average, and was about as often too wide as too narrow.", "r²SCAN+U can choose the wrong magnetic order, or give one to a crystal that really has none."], "caution": "The crystal's structure or ground state is in some doubt; see the notes after the results.", "values": {"anisotropy_constant_MJ_per_m3": 0.05, "anisotropy_energy_meV_per_magnetic_atom": 0.021, "easy_axis": "c", "direction_is_clear_of_the_known_error": false, "orbital_moments_μB": {"spins along c": {"Mn": -0.016, "O2": 0.0}, "spins along [110]": {"Mn": -0.014, "O2": 0.002}}}, "structure": {"cell": {"a": 3.713, "c": 19.227}, "sites": [["Ca", "2a", 0, 0, 0], ["Ca", "4e", 0, 0, 0.1844], ["Mn", "4e", 0, 0, 0.4007], ["O", "2b", 0, 0, 0.5], ["O", "4e", 0, 0, 0.3028], ["O", "8g", 0, 0.5, 0.098]], "relaxed_in": "r²SCAN+U (U = 1.7 eV on Mn)", "starting_structure": "a calculated one from the Materials Project"}, "ground_state": {"method": "r²SCAN+U", "program": "dft", "energy_above_hull_meV_per_atom": 24, "magnetic_order": "antiferromagnetic"}, "notes_on_the_results": {"notes": ["In the calculated order, spins are opposed in all of the Mn–Mn pairs at 3.71 Å and in all at 3.82 Å. The real crystal's pattern can be another.", "The easiest direction comes out as c. Spins along [110] cost 0.0208 meV per magnetic atom more, and along [1 −1 0], the hardest, 0.0210. The barrier between the first two is K = 0.050 MJ/m³. K is less than semilocal functionals usually miss by in an insulator, so which direction is easier isn't settled. The order has less symmetry than the crystal, and this is for the domain whose spins are reversed by the shortest step along [1 −1 1] and kept by that along [111].", "In meV per magnetic atom, the energy along [110] less that along c is made of +0.0127 from spin–orbit coupling in second variation and +0.0081 from the dipolar fields between the atoms (without a sample's shape). Half the change in each element's spin–orbit energy is Ca −0.0007, Mn +0.0144, O −0.0002. That splits what two elements cause together equally between them, and would add up to the first part if second order were exact.", "Orbital moments are means over a site's atoms, projected on orthogonalised (Löwdin) atomic orbitals, in second variation, and positive where parallel to the atom's spin.", "The dipolar part is summed over the spin density of the run without spin–orbit coupling. It leaves out each atom's field on itself, taking an atom to be all the points that lie nearest to it. With touching spheres as the atoms, it would be +0.0095 meV per magnetic atom, in place of +0.0081.", "In its projected form, r²SCAN sees the spin density only along the direction that is being tested, so a tilt of the spins away from that direction has no exchange field.", "The finest k-mesh has 288 points, with a smearing of 0.05 eV. The directions are compared by their free energies at that smearing. The PAW data and the cutoff, of 594 eV, are the defaults of the DFT code.", "The remaining notes are on the crystal's structure and ground state.", "Another structure of this formula, a measured one (COD 2012432) in space group Cmc2_1, lies 18 meV per atom below the crystal."]}, "run_times": {"this_property": ["r²SCAN single point (24 atoms, 36 k-points, spin-polarised): 10 s on 4 vCPUs (AMD EPYC).", "NumPy and SciPy, dipolar sum over the spin density: 8 s on 4 vCPUs (AMD EPYC).", "r²SCAN single point with force-theorem magnetic anisotropy, continued from the converged state, 2 runs (24 atoms, 36 k-points, spin-polarised): 45 s and 2.4 min (288-point k-mesh for the non-self-consistent bands) on 4 vCPUs (AMD EPYC).", "Together these used 14 vCPU-minutes."]}}